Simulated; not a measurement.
{"formula": "CaBiTaO6", "space_group": "P-31c", "property": "orbital make-up of the electronic states", "method": {"name": "r²SCAN, with Löwdin's projections of the states", "program": "our DFT code", "known_error": "In our tests on 61 crystals, our DFT code and VASP agreed within 0.05 eV on a centre and 1 point on a share nine times in ten, but another choice of orbitals often changes a share by 10 to 60% of itself, and typically moves a centre by 0.1 eV, or by 0.3 for an early metal's d and 0.7 for a metal's p."}, "notes": ["Our DFT code projects the states on free atoms' orbitals, made orthogonal by Löwdin's method, and our own script averages over energy, so counts and shares are approximate.", "A shell's centre is the mean energy of the middle 80% of its filled states, over all its element's atoms, and its marks are the means around their 10% and 90% points. Its count includes its share of the bonds, so a formally empty shell has one too.", "What a shell has below the lowest energy that is counted, as in the 2s bands of N, O and F, is left out, so its count can be short.", "Energies are from the valence-band top, and states are counted down to −12 eV, or −17 for Bi 6s. A shell may have gaps between its marks, so its centre is a mean and needn't be a level. Weight in a distant band can pull a mark far out, and the centre too.", "The shares of the highest filled and the lowest empty state are means over any states that are degenerate with them. Those within 0.3 eV can differ, since a flatter band nearby can outweigh that state.", "The rest of the states lies in shells that aren't named, such as most elements' outer s, or in no orbital, as between the atoms. Most metals' empty p shells aren't projected on, so their neighbours' counts and shares take in part of that weight.", "The empty d shell of Ca is projected on for the shares, and not for the counts.", "The d shell of Ca is wide enough to take in part of the neighbours' states, so its weight in the filled states can be too high.", "These states are calculated without spin–orbit coupling, which would split Bi 6p and Ta 5d.", "The remaining notes are on the crystal's structure and ground state.", "The gap in r²SCAN is typically 20 to 30% too narrow, by our tests."], "structure": {"cell": {"a": 5.43, "c": 9.923}, "sites": [["Ca", "2b", 0, 0, 0], ["Bi", "2c", "1/3", "2/3", 0.25], ["Ta", "2d", "2/3", "1/3", 0.25], ["O", "12i", 0.0148, 0.3746, 0.6383]], "relaxed_in": "r²SCAN", "starting_structure": "a calculated one from the Alexandria database"}, "values": {"filled_shells": {"Bi 6s": {"electrons_per_atom": 1.0, "centre_eV": -8.32, "lower_mark_eV": -8.4, "upper_mark_eV": -6.6}, "Bi 6p": {"electrons_per_atom": 1.0, "centre_eV": -3.8, "lower_mark_eV": -4.4, "upper_mark_eV": -1.9}, "Ta 5d": {"electrons_per_atom": 2.3, "centre_eV": -3.14, "lower_mark_eV": -4.5, "upper_mark_eV": -1.5}, "O 2p": {"electrons_per_atom": 5.0, "centre_eV": -1.74, "lower_mark_eV": -4.0, "upper_mark_eV": -0.3}}, "shares_within_0.3_eV_of_the_valence_band_top_percent": {"O 2p": 97, "Ca 3d": 1, "the rest": 2}, "shares_within_0.3_eV_of_the_conduction_band_bottom_percent": {"O 2p": 42, "Bi 6s": 27, "Ta 5d": 17, "Ca 3d": 1, "the rest": 13}, "shares_of_the_highest_filled_state_percent": {"O 2p": 97, "Ca 3d": 1, "the rest": 1}, "shares_of_the_lowest_empty_state_percent": {"O 2p": 38, "Bi 6s": 25, "Ta 5d": 15, "Ca 3d": 1, "the rest": 21}}, "ground_state": {"method": "r²SCAN", "program": "our DFT code", "energy_above_hull_meV_per_atom": 100, "magnetic_order": "none"}, "run_times": {"this_property": ["Our DFT code, r²SCAN single point with density of states, 2 runs (18 atoms, 108 k-points, 864-point k-mesh for the density of states): 13 to 16 s each on 16 vCPUs (AMD EPYC).", "Of these, the runs added for the analysis of the shells (methods run: r²SCAN) used 3.5 vCPU-minutes.", "Of these, the runs added for the analysis of the band edges (methods run: r²SCAN) used 4.3 vCPU-minutes.", "A calculation may also rest on runs that weren't added for it."]}}